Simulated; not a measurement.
{"material": "amorphous SiO₂/largely crystalline HfO₂ with an oxide layer of 75% Y and 25% Sr", "family": "dipole layers between amorphous silica and largely crystalline hafnia", "design": {"dopant": "Sr", "codopant": "Y", "share": 75}, "added_cations_1e14_per_cm2": {"Sr": 1.81, "Y": 5.44}, "method": "Learned potentials made this structure. NEP89 quenched the two films, and PET-MAD relaxed them, and then, with every mass set to 25 u, melted the middle of the stack at 5000 K, held it at 3200 K for 4.5 ps, cooled it to 1400 K in 9 ps and then to 100 K, and relaxed it. r²SCAN at 500 eV (PAW, Γ point, dipole correction) then relaxed it for up to 12 steps, towards 0.12 eV/Å. Atoms tagged 0 stayed where the potentials put them, and those tagged 2 moved as one body. The undoped stacks' and crystalline oxides' values were calculated beforehand in the DFT code, with the same PAW files. A threshold shift is the vacuum step of a blank, which is the same stack with a layer of HfO₂, less this stack's.", "check_against_measurements": "This method missed its check: for six elements, differences between mean shifts were 0.32 V off, where 0.25 was allowed and predicting no change gives 0.44. That supports a large change's direction, and not its size. The other quantities are unchecked. Measured with Sr alone, in other stacks: the most negative of five caps of unknown dose (Kirsch et al., Applied Physics Letters, 2008), whose shifts were 0.25 to 0.6 V in size (Sivasubramani et al., VLSI Symposium 2007). Measured with Y alone, in other stacks: −0.14 V for 0.1 nm of its oxide, and −0.22 V for 0.7 nm (Zheng et al., IEEE Transactions on Electron Devices, 2022).", "limits": "There is no silicon channel, gate metal or fixed charge, and the layer was put at the interface by hand. The potentials have no explicit long-range electrostatics. PET-MAD's energies favour large dipoles more than r²SCAN's do, so it probably exaggerates differences between layers. The slab's free faces can set its gap. The melt's height is fixed by an assumed volume for each oxide, which the added thickness mostly repeats.", "note": "This is one small glass. Its step scatters from glass to glass by 0.6 to 1.2 V, depending on the layer, so only the mean of many is a prediction. A state's shares are as the DFT code divides it among the atoms, and another division would give other shares.", "zero_of_the_shifts": "The blank only adds HfO₂ to HfO₂, which should shift nothing, yet its vacuum step lies 0.26 ± 0.05 V from that of the stack with no layer, for an unknown cause. So the zero of these shifts is unsure by about that much, and those from the blank were mostly more negative than the measured ones.", "threshold_shift_of_all_cells_V": {"mean": -0.587, "standard_error": 0.08, "cells": 128, "mean_from_the_stack_with_no_layer": -0.322}, "r2SCAN": {"vacuum_step_hafnia_less_silica_eV": -1.691, "slab_gap_eV": 4.305, "highest_filled_state_shares": {"O": 0.94, "Si": 0.02, "Hf": 0.0, "Y": 0.04, "Sr": 0.0}, "lowest_empty_state_shares": {"O": 0.4, "Si": 0.0, "Hf": 0.59, "Y": 0.0, "Sr": 0.0}, "threshold_shift_V": -0.695, "largest_force_left_eV_per_angstrom": 0.097, "dopants": {"Sr": {"effective_coordination_number": 4.46, "oxygen_bond_angstrom": 2.517, "share_of_its_oxygens_on_Si": 0.55, "share_of_its_oxygens_on_Hf": 0.45}, "Y": {"effective_coordination_number": 5.22, "oxygen_bond_angstrom": 2.254, "share_of_its_oxygens_on_Si": 0.45, "share_of_its_oxygens_on_Hf": 0.45}}, "Si_O_Si_bridges": 43, "oxygens_on_one_Si": 10, "O_O_bonds": 0}, "structure_from_the_learned_potentials": {"cell_angstrom": [10.5, 10.5, 29.0], "elements": "O Si Si Si O O O Si O O O Si Si O Si O Si Si Si O Si O O Si O O O Si Si O O O O O Si O O Si O O Si O O O O Si O O Si O O O O Si O Si O O O Si Si O O Si O O O O O O O O Hf O O Hf O O O O Hf O O Hf Hf O Hf O O O Hf O Hf O O O O O Hf O Hf O O O Hf O O Hf O O Hf Hf O O Hf O O O O Hf Hf O O O O Hf O Hf O O Hf O O O Hf O O O Hf O Hf O O Hf O Y O O Y Sr Y O Sr O Y Y O O Y O O O O", "tags": "1110001111100100011011100101100111000101100000110010101100000111001000012121221112122112221111122121211122121111212222112211112222121122222211211111111111111111111", "positions_angstrom": [[5.596, 2.322, 10.827], [4.75, 3.636, 11.187], [6.414, 7.373, 9.11], [1.159, 3.825, 5.931], [6.919, 7.622, 5.947], [6.469, 1.469, 6.169], [10.293, 4.224, 9.896], [9.254, 3.619, 10.974], [9.309, 2.273, 14.471], [9.73, 0.78, 9.982], [3.14, 8.316, 10.794], [8.874, 3.632, 6.257], [10.361, 4.846, 8.432], [5.896, 1.03, 13.186], [3.841, 4.795, 5.735], [1.033, 4.197, 7.518], [7.846, 0.888, 6.846], [8.181, 1.124, 9.91], [4.162, 9.313, 10.051], [4.77, 3.497, 5.336], [7.11, 5.678, 11.592], [0.928, 0.945, 13.326], [1.869, 5.989, 15.158], [8.081, 8.376, 6.831], [1.217, 0.791, 8.168], [5.767, 4.809, 11.637], [1.856, 8.238, 7.349], [7.227, 6.292, 14.494], [0.484, 10.479, 9.393], [8.982, 2.022, 6.55], [10.392, 9.069, 8.801], [7.154, 6.433, 10.176], [5.499, 8.424, 9.884], [7.058, 6.703, 12.848], [2.26, 1.358, 7.065], [3.602, 4.779, 7.334], [3.718, 9.927, 8.559], [0.083, 2.359, 13.517], [2.317, 4.683, 5.143], [8.151, 2.716, 10.199], [5.787, 0.924, 11.598], [7.567, 8.204, 8.39], [1.594, 2.268, 5.917], [10.159, 4.002, 5.305], [4.715, 6.122, 5.414], [6.066, 3.047, 6.219], [1.537, 6.622, 12.005], [7.243, 0.344, 11.017], [0.318, 7.854, 7.824], [0.245, 6.421, 8.598], [1.338, 10.348, 10.779], [8.157, 9.908, 6.29], [1.94, 9.146, 13.021], [4.162, 3.597, 8.277], [10.143, 2.799, 12.012], [2.576, 7.816, 12.255], [7.372, 3.883, 5.695], [3.384, 2.216, 7.878], [7.768, 0.681, 8.431], [3.17, 9.232, 7.182], [5.41, 7.195, 6.423], [3.986, 4.039, 9.812], [8.437, 4.781, 11.74], [0.779, 10.116, 12.333], [5.585, 6.609, 7.938], [2.811, 0.039, 6.289], [4.577, 10.482, 11.08], [9.612, 7.793, 6.704], [8.996, 4.578, 7.579], [4.389, 8.449, 6.492], [5.712, 3.369, 7.791], [3.668, 7.182, 13.301], [4.18, 0.007, 23.428], [1.661, 6.89, 18.22], [5.653, 0.008, 22.044], [3.163, 10.404, 19.67], [2.888, 8.765, 23.801], [8.173, 7.006, 21.849], [9.724, 6.967, 18.11], [6.911, 8.758, 20.174], [0.697, 1.703, 18.368], [8.176, 3.507, 21.85], [9.437, 5.319, 20.042], [4.181, 3.508, 23.431], [6.765, 5.26, 22.335], [4.007, 4.578, 15.024], [0.374, 5.197, 18.641], [5.648, 7.009, 22.041], [0.082, 1.757, 23.852], [0.081, 8.759, 23.854], [5.214, 1.533, 17.477], [6.889, 5.29, 20.212], [8.188, 3.65, 19.746], [7.359, 1.81, 20.143], [1.756, 5.26, 20.234], [2.927, 0.009, 21.843], [5.328, 8.756, 23.857], [1.744, 8.704, 20.155], [9.433, 3.507, 23.432], [9.405, 8.757, 19.874], [1.514, 5.262, 22.329], [0.941, 1.888, 16.455], [6.78, 10.416, 18.154], [7.403, 4.195, 17.97], [1.518, 1.76, 22.328], [0.397, 7.011, 22.039], [8.669, 6.938, 14.791], [6.768, 1.758, 22.337], [4.307, 1.581, 19.483], [1.829, 1.753, 20.163], [5.661, 8.694, 18.448], [8.352, 7.046, 19.689], [5.653, 3.509, 22.044], [4.273, 5.275, 19.913], [1.517, 8.76, 22.327], [0.402, 0.009, 22.038], [0.079, 5.259, 23.854], [5.326, 5.259, 23.857], [9.836, 3.14, 18.776], [3.317, 3.429, 19.708], [9.43, 7.008, 23.431], [8.179, 0.002, 21.851], [1.934, 3.638, 18.263], [0.525, 8.847, 16.47], [9.741, 0.315, 18.545], [8.119, 10.449, 19.668], [2.925, 3.51, 21.847], [9.435, 0.006, 23.43], [8.139, 5.26, 23.805], [8.142, 1.76, 23.806], [0.426, 8.78, 18.464], [2.885, 5.264, 23.8], [4.32, 10.092, 17.684], [4.744, 3.568, 18.083], [6.766, 8.758, 22.334], [2.921, 7.018, 21.845], [0.4, 3.51, 22.039], [2.889, 1.761, 23.8], [4.178, 7.01, 23.429], [5.329, 1.758, 23.857], [3.042, 6.932, 19.679], [4.422, 6.913, 17.843], [8.139, 8.758, 23.807], [5.745, 5.326, 18.48], [1.795, 10.42, 18.231], [5.334, 2.889, 14.49], [3.921, 1.868, 15.962], [6.934, 7.068, 18.23], [8.483, 3.443, 16.07], [2.108, 0.014, 15.588], [3.986, 6.677, 15.459], [4.273, 8.657, 19.889], [7.748, 9.266, 13.219], [1.183, 3.454, 14.013], [2.078, 3.734, 16.024], [0.002, 6.851, 15.851], [6.077, 7.138, 15.235], [9.822, 9.532, 12.458], [2.428, 5.065, 13.139], [10.42, 4.732, 16.681], [6.611, 2.168, 16.181], [7.125, 4.67, 14.75], [3.826, 3.43, 12.469]]}, "structure_after_r2SCAN": {"cell_angstrom": [10.5, 10.5, 29.0], "elements": "O Si Si Si O O O Si O O O Si Si O Si O Si Si Si O Si O O Si O O O Si Si O O O O O Si O O Si O O Si O O O O Si O O Si O O O O Si O Si O O O Si Si O O Si O O O O O O O O Hf O O Hf O O O O Hf O O Hf Hf O Hf O O O Hf O Hf O O O O O Hf O Hf O O O Hf O O Hf O O Hf Hf O O Hf O O O O Hf Hf O O O O Hf O Hf O O Hf O O O Hf O O O Hf O Hf O O Hf O Y O O Y Sr Y O Sr O Y Y O O Y O O O O", "tags": "1110001111100100011011100101100111000101100000110010101100000111001000012121221112122112221111122121211122121111212222112211112222121122222211211111111111111111111", "positions_angstrom": [[5.444, 2.157, 10.625], [4.781, 3.536, 11.116], [6.424, 7.343, 9.103], [1.159, 3.825, 5.931], [6.919, 7.622, 5.947], [6.469, 1.469, 6.169], [10.316, 4.162, 9.865], [9.272, 3.583, 10.946], [9.281, 2.199, 14.356], [9.724, 0.792, 9.967], [3.054, 8.248, 10.626], [8.874, 3.632, 6.257], [10.361, 4.846, 8.432], [5.88, 1.097, 13.096], [3.841, 4.795, 5.735], [1.033, 4.197, 7.518], [7.846, 0.888, 6.846], [8.17, 1.115, 9.91], [4.151, 9.249, 10.018], [4.77, 3.497, 5.336], [7.149, 5.578, 11.55], [0.944, 0.88, 13.275], [1.825, 5.96, 14.928], [8.081, 8.376, 6.831], [1.217, 0.791, 8.168], [5.955, 4.504, 11.687], [1.856, 8.238, 7.349], [7.18, 6.342, 14.388], [0.474, 10.484, 9.376], [8.982, 2.022, 6.55], [10.392, 9.069, 8.801], [7.087, 6.29, 10.114], [5.501, 8.372, 9.893], [6.988, 6.661, 12.739], [2.26, 1.358, 7.065], [3.602, 4.779, 7.334], [3.718, 9.927, 8.559], [0.081, 2.287, 13.442], [2.317, 4.683, 5.143], [8.104, 2.706, 10.236], [5.745, 0.854, 11.529], [7.567, 8.204, 8.39], [1.594, 2.268, 5.917], [10.159, 4.002, 5.305], [4.715, 6.122, 5.414], [6.066, 3.047, 6.219], [1.439, 6.575, 11.848], [7.224, 0.303, 10.985], [0.318, 7.854, 7.824], [0.245, 6.421, 8.598], [1.362, 10.364, 10.736], [8.157, 9.908, 6.29], [1.944, 9.064, 12.915], [4.162, 3.597, 8.277], [10.157, 2.707, 11.933], [2.512, 7.739, 12.083], [7.372, 3.883, 5.695], [3.384, 2.216, 7.878], [7.768, 0.681, 8.431], [3.17, 9.232, 7.182], [5.41, 7.195, 6.423], [4.03, 4.113, 9.8], [8.561, 4.815, 11.716], [0.794, 10.07, 12.264], [5.585, 6.609, 7.938], [2.811, 0.039, 6.289], [4.551, 10.331, 11.148], [9.612, 7.793, 6.704], [8.996, 4.578, 7.579], [4.389, 8.449, 6.492], [5.712, 3.369, 7.791], [3.64, 7.062, 13.052], [4.092, 0.011, 23.173], [1.578, 6.88, 17.954], [5.564, 0.012, 21.788], [3.08, 10.412, 19.429], [2.799, 8.768, 23.545], [8.084, 7.01, 21.594], [9.638, 6.982, 17.868], [6.816, 8.762, 19.918], [0.604, 1.708, 18.13], [8.087, 3.511, 21.595], [9.346, 5.305, 19.778], [4.092, 3.511, 23.176], [6.676, 5.264, 22.08], [4.004, 4.613, 14.874], [0.287, 5.216, 18.384], [5.559, 7.012, 21.786], [-0.007, 1.761, 23.596], [-0.008, 8.762, 23.598], [5.154, 1.546, 17.256], [6.793, 5.292, 19.964], [8.088, 3.655, 19.487], [7.268, 1.81, 19.886], [1.665, 5.273, 19.982], [2.838, 0.012, 21.587], [5.24, 8.76, 23.601], [1.648, 8.698, 19.899], [9.344, 3.511, 23.176], [9.304, 8.759, 19.633], [1.425, 5.266, 22.074], [0.932, 1.881, 16.246], [6.694, 10.406, 17.905], [7.288, 4.212, 17.742], [1.429, 1.763, 22.073], [0.308, 7.014, 21.783], [8.575, 7.104, 14.648], [6.679, 1.761, 22.081], [4.214, 1.585, 19.257], [1.731, 1.762, 19.92], [5.568, 8.696, 18.194], [8.261, 7.044, 19.434], [5.564, 3.512, 21.789], [4.18, 5.286, 19.673], [1.428, 8.764, 22.071], [0.313, 0.013, 21.782], [-0.01, 5.263, 23.598], [5.237, 5.263, 23.602], [9.68, 3.125, 18.424], [3.225, 3.442, 19.474], [9.342, 7.012, 23.176], [8.09, 0.005, 21.595], [1.822, 3.638, 18.053], [0.488, 8.842, 16.241], [9.652, 0.306, 18.296], [8.025, 10.448, 19.412], [2.836, 3.514, 21.592], [9.346, 0.009, 23.175], [8.05, 5.264, 23.549], [8.053, 1.764, 23.55], [0.327, 8.799, 18.228], [2.796, 5.268, 23.545], [4.224, 10.102, 17.424], [4.631, 3.575, 17.852], [6.677, 8.762, 22.079], [2.832, 7.021, 21.59], [0.311, 3.514, 21.783], [2.8, 1.764, 23.544], [4.089, 7.014, 23.174], [5.24, 1.761, 23.602], [2.95, 6.942, 19.422], [4.314, 6.93, 17.619], [8.05, 8.761, 23.552], [5.64, 5.337, 18.236], [1.704, 10.425, 18.004], [5.352, 2.959, 14.318], [3.889, 1.902, 15.746], [6.838, 7.069, 17.99], [8.494, 3.413, 15.95], [2.153, 0.002, 15.442], [3.898, 6.702, 15.234], [4.183, 8.673, 19.64], [7.79, 9.251, 13.192], [1.171, 3.409, 13.881], [2.104, 3.727, 15.839], [-0.031, 6.864, 15.597], [5.995, 7.164, 15.103], [9.839, 9.486, 12.36], [2.37, 5.012, 12.933], [10.369, 4.759, 16.432], [6.578, 2.179, 16.024], [7.171, 4.729, 14.671], [3.821, 3.374, 12.378]]}, "run_times": ["melt and quench of 2 cells with the learned potential PET-MAD, 64 runs (163 atoms): 2,223 to 6,086 s each on 4 vCPUs (AMD EPYC, Intel Xeon).", "r²SCAN relaxation, 128 runs (163 atoms): 107 to 1,267 s each on 16 vCPUs (AMD EPYC, Intel Xeon).", "HSE06 single point, 4 runs (163 atoms): 440 to 743 s each on 16 vCPUs (AMD EPYC)."]}